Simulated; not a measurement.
{"formula": "SrMgCu4", "space_group": "F-43m", "property": "optical response and colour of a metal", "method": {"name": "r²SCAN", "program": "dft", "known_error": "In our tests on 21 metals, its reflectance near 633 nm missed the measured one by 4 percentage points in the median, but by 19 to 28 in copper, TiN and AuAl₂, and in an earlier test by 38 in VN."}, "notes": ["The spectrum is that of independent particles, without local fields or spin–orbit coupling. The free electrons' damping isn't calculated, but taken as 0.1 eV. The transitions between bands are smeared by 0.1 eV, and their lifetimes, which would smooth peaks and dips, are left out.", "A reflectance is a flat surface's at normal incidence, and the colour is that of its mirror reflection in daylight. They and ε are means over polarisations. The film is free-standing and has that mean ε, and the sunlight is AM1.5G. The sphere is far smaller than the wavelength, and a value for a range is a mean over photon energy. The dip is the lowest clear local minimum from 390 to 750 nm, and its place is only rough.", "r²SCAN puts the filled d bands of Cu too high, so any transitions from them begin too low, in a true metal by some tenths of an eV.", "The lowest plasmon is taken as the first energy at which ε₁ rises through zero with an ε₂ under 2, or under 5 if that zero is sharp. The strongest peak of energy loss can lie far higher. Over 8 eV ε₁ often grazes zero, so the plasmon can be many eV wide, and another zero could have counted. Its energy hasn't been tested against measurement."], "structure": {"cell": {"a": 7.349}, "sites": [["Sr", "4a", 0, 0, 0], ["Mg", "4c", 0.25, 0.25, 0.25], ["Cu", "16e", 0.6228, 0.6228, 0.6228]], "relaxed_in": "r²SCAN", "starting_structure": "a calculated one from the Alexandria database"}, "values": {"unscreened_plasma_energy_of_free_electrons_eV": 4.44, "lowest_plasmon_eV": 8.9, "interband_onset_eV": null, "reflectance_percent": {"450 nm": 51, "550 nm": 65, "633 nm": 70, "650 nm": 71}, "permittivity_at_633_nm": {"ε1": -12, "ε2": 13}, "dip_in_reflectance": {"wavelength_nm": 390, "reflectance_percent": 39}, "interband_ε2": {"0.5 eV": 97, "0.75 eV": 48, "1 eV": 24, "1.25 eV": 20, "1.5 eV": 21, "2 eV": 12, "3 eV": 6.6, "5 eV": 3.5}, "plasmonic_quality_−ε1/ε2_at_633_nm": 0.98, "colour_CIELAB": {"L*": 84, "a*": -1, "b*": 12, "C*": 12}, "sunlight_absorbed_by_an_opaque_piece_percent": 31, "daylight_through_a_10_nm_film_percent": 37, "absorption_of_a_small_sphere_in_water_um2_per_um3": {"400 to 700 nm": 29, "700 to 1350 nm": 4.8}, "mean_interband_ε2_from_800_to_2500_nm": 36}, "ground_state": {"method": "r²SCAN", "program": "dft", "energy_above_hull_meV_per_atom": 89, "magnetic_order": "none"}, "notes_on_the_results": {"notes": ["With the transitions between bands, the lowest plasmon lies at 8.90 eV, where the mean ε₁ rises through zero and ε₂, with the free electrons' part, is 1.2.", "Up to 8 eV, the mean ε₂ of the transitions between bands has a local peak of 9.2 at 3.4 eV. It is already over 1 at 0.3 eV, the lowest energy that is looked at, so no onset is given. A clear window, in which it stays under 1 just above the plasmon, is looked for only where the plasmon lies under 5 eV.", "Between 0.5 and 5 eV, a small sphere of it in water absorbs with its most prominent peak at 4.92 eV, where its cross-section for each volume is 132 μm² per μm³ and ε is −2.3 + 3.6i. The sphere's plasmon needs ε₁ near −3.5 and a small ε₂."]}, "run_times": {"this_property": ["r²SCAN single point with independent-particle optics (6 atoms, 9×9×9 k-mesh, 85 bands, k·p interpolation between the k-points): 58 s on 4 vCPUs (Intel Xeon)."]}}